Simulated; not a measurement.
{"formula": "Ba3La", "space_group": "P-6m2", "property": "Bader charges", "method": {"name": "r²SCAN, with Bader's analysis of the density", "program": "our DFT code", "known_error": "In our tests on over 100 crystals, our DFT code's and VASP's mean charges of an element differed by 0.01 e in the median, and by about 0.3 e at most, in perchlorates, where our DFT code's match a calculation with all the electrons."}, "notes": ["Sites are numbered by element in the order of the structure's list, and are given only where an element's atoms differ by 0.05 e or more.", "A range is over the atoms of one site, which the magnetic order or its distortion makes unlike.", "A Bader charge is not an oxidation state: in a salt it's usually smaller, and in an alloy it also counts how the atoms share the space.", "Our own script averages the atoms' charges, and gives any maximum of the density on a bond between two like atoms of a non-metal or metalloid to those atoms.", "Electrons between the atoms, as in an electride, count as an atom's unless the density has a maximum there.", "The remaining notes are on the crystal's structure and ground state.", "r²SCAN can give a metal moments that are too large, or that the real one lacks, and can choose the wrong order."], "caution": "The crystal's structure or ground state is in some doubt; see the notes after the results.", "values": {"mean_charges_e": {"Ba": 0.2, "La": -0.57}, "charges_of_unlike_sites_e": {"Ba1": {"from": -0.03, "to": 0.03}, "Ba2": {"from": 0.24, "to": 0.35}}, "mean_basin_volumes_Å3": {"Ba": 54.9, "La": 63.8}, "electrons_outside_the_atoms_per_formula_unit": 0.02}, "structure": {"cell": {"a": 4.304, "c": 14.26}, "sites": [["Ba", "1a", 0, 0, 0], ["Ba", "2h", "1/3", "2/3", 0.2666], ["La", "1b", 0, 0, 0.5]], "relaxed_in": "r²SCAN", "starting_structure": "a calculated one from the Alexandria database"}, "ground_state": {"method": "r²SCAN", "program": "our DFT code", "energy_above_hull_meV_per_atom": 98, "magnetic_order": "antiferromagnetic"}, "notes_on_the_results": {"notes": ["The density has maxima away from the nuclei, whose 0.02 electrons per formula unit belong to no atom.", "The remaining notes are on the crystal's structure and ground state.", "In its magnetic order, a distortion shifts atoms by up to 0.03 Å, which is averaged out in the structure that is given."]}, "run_times": {"this_property": ["Our DFT code, r²SCAN single point with Bader charges (16 atoms, 512 k-points, spin-polarised): 28 min on 16 vCPUs (Intel Xeon)."]}}